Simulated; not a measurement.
{"formula": "Zr3Ni6Zn2", "space_group": "Im-3m", "property": "relaxed structure and formation energy", "method": {"name": "r²SCAN", "program": "dft", "known_error": "On alloys and other crystals with few anions or none in our tests, it missed measured formation enthalpies by 0.05 eV per atom and volumes by 1.5% on average. Its competing phases and elements may have used any of our builds. Put on one zero, their energies agreed within 0.13 meV per atom in nine of ten, but about one magnetic run in fifty ended in another state."}, "notes": ["A learned potential took the relaxation's first steps, and DFT finished it. No distortion of lower symmetry was looked for, except any that an order of spins or orbitals brings, so the crystal may be unstable against one.", "The hull is built from a list of measured and predicted phases of these elements, in the same method. Most of those were relaxed by a learned potential and then loosely by DFT, which in a few left the potential's cell as it was.", "In our tests the cohesive energies of 22 transition metals missed by 0.4 eV per atom on average, and a compound carries its elements' errors in proportion.", "The states at the Fermi level are averaged over about 0.1 eV.", "The formation energy is relative to ω-Zr (lower in r²SCAN than its usual form), ferromagnetic fcc Ni and hcp Zn.", "Our list of phases has no other structure of this formula, so none was compared."], "values": {"formation_energy_eV_per_atom": -0.427, "energy_above_hull_meV_per_atom": 13, "cohesive_energy_eV_per_atom": 4.78, "band_gap_eV": 0.0, "states_at_fermi_level_per_eV_per_atom": 0.57, "unenhanced_sommerfeld_coefficient_mJ_per_K2_per_mol_of_atoms": 1.34, "density_g_per_cm3": 8.13, "volume_Å3_per_atom": 14.05, "magnetic_order": "none", "dimensions_of_bonding": 3, "is_polar": false, "nearest_neighbours_Å": {"Ni–Zn": 2.42, "Zr–Ni": 2.63}, "neighbours": {"Zr": "8 Ni (4 at 2.63 and 4 at 2.99 Å), 4 Zn at 3.02 Å and 4 Zr at 3.39 Å", "Ni": "2 Zn at 2.42 Å, 6 Ni (4 at 2.47 and 2 at 2.64 Å) and 4 Zr (2 at 2.63 and 2 at 2.99 Å)", "Zn": "6 Ni at 2.42 Å and 6 Zr at 3.02 Å [icosahedron]"}, "lowest_mixture_of_other_formulas": [{"formula": "ZrNi3", "space_group": "P6_3/mmc", "share_of_atoms": 0.364, "formation_energy_eV_per_atom": -0.441, "structure_is_from": "the Materials Project"}, {"formula": "ZrNi2Zn", "space_group": "P6_3/mmc", "share_of_atoms": 0.364, "formation_energy_eV_per_atom": -0.432, "structure_is_by_analogy": true}, {"formula": "ZrNiZn", "space_group": "P-62m", "share_of_atoms": 0.273, "formation_energy_eV_per_atom": -0.448, "structure_is_from": "OQMD"}], "energy_above_that_mixture_meV_per_atom": 13}, "structure": {"cell": {"a": 8.518}, "sites": [["Zr", "12e", 0.2815, 0, 0], ["Ni", "24h", 0, 0.3451, 0.3451], ["Zn", "8c", 0.25, 0.25, 0.25]], "relaxed_in": "r²SCAN", "before_relaxation": {"source": "a calculated one from the Alexandria database", "space_group": "Im-3m", "cell": {"a": 8.596}, "sites": [["Zr", "12e", 0.2781, 0, 0], ["Ni", "24h", 0, 0.3464, 0.3464], ["Zn", "8c", 0.25, 0.25, 0.25]]}}, "notes_on_the_results": {"notes": ["The relaxed crystal is itself among the listed phases, one from Alexandria.", "No lower state came from starting with parallel or opposed spins."]}, "run_times": {"relaxation_and_ground_state": ["The learned potential PET-OMat, first guess at the structure, which DFT may not use (22 atoms): 8 s on 4 vCPUs (Intel Xeon).", "r²SCAN single point, 7 runs (22 atoms): from 7 s (108 k-points, light settings) to 17 s (5×5×5 k-mesh, spin-polarised, light settings) on 4 vCPUs (AMD EPYC), summing to 84 s.", "r²SCAN single point, 5 runs (spin-polarised, light settings): from 14 s to 41 s (both of those: 22 atoms, 5×5×5 k-mesh) on 16 vCPUs, summing to 2.2 min.", "r²SCAN relaxation (22 atoms, 5×5×5 k-mesh, 4 steps): 7 s on 16 vCPUs (AMD EPYC).", "r²SCAN single point with band energies (22 atoms, 6×6×6 k-mesh, bands at 47 k-points): 10 s on 16 vCPUs (AMD EPYC).", "Together these used 46 vCPU-minutes."]}}